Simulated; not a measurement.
{"series": "Responses to fields and strains: GaN with 4 Ca on cation sites and 4 Ti on cation sites, in a cell of 48 formula units, as a film", "what_changes": "the strain", "about": "These values are gathered from the members' own records, and the series may have further members that aren't given here. A pair of members is compared in the methods that have both. The methods disagree on it if two put it in opposite orders, each by more than any stated margin, and it's otherwise too close to tell if one is within that margin. Signs are counted likewise. A percentage is null where the mean size is within the margin. Agreement between methods doesn't show that they're right.", "quantities": [{"quantity": "the wurtzite phase's static permittivity along c", "methods_and_checks": ["DFT, for one domain at 0 K, from structures that the learned potential PET-MAD proposed. Each functional has its own relaxations. Against measurements, the static permittivity of stress-free cells in r²SCAN+rVV10 had errors of +0 to +1% (2 values) in GaN."], "members": [{"member": "-2%", "r²SCAN+rVV10": 12.84, "r²SCAN": 12.99, "PBEsol": 13.76, "LDA": 13.18}, {"member": "0%", "r²SCAN+rVV10": 13.01, "r²SCAN": 13.14, "PBEsol": 13.94, "LDA": 13.39}, {"member": "2%", "r²SCAN+rVV10": 13.31, "r²SCAN": 13.4, "PBEsol": 14.3, "LDA": 13.78}], "agreement": {"margin": 0.05, "all methods": {"on_each_member's_sign": {"agree": 3, "disagree": 0}, "on_each_pair's_order": {"agree": 3, "disagree": 0}}, "r²SCAN against r²SCAN+rVV10": {"on_each_member's_sign": {"agree": 3, "disagree": 0}, "on_each_pair's_order": {"agree": 3, "disagree": 0}, "mean_difference": 0.123, "mean_absolute_difference_as_percent_of_the_mean_size": 0.9, "mean_absolute_difference_in_changes_between_members_as_percent_of_their_mean_size": 12.8}, "PBEsol against r²SCAN+rVV10": {"on_each_member's_sign": {"agree": 3, "disagree": 0}, "on_each_pair's_order": {"agree": 3, "disagree": 0}, "mean_difference": 0.947, "mean_absolute_difference_as_percent_of_the_mean_size": 7.3, "mean_absolute_difference_in_changes_between_members_as_percent_of_their_mean_size": 14.9}, "LDA against r²SCAN+rVV10": {"on_each_member's_sign": {"agree": 3, "disagree": 0}, "on_each_pair's_order": {"agree": 3, "disagree": 0}, "mean_difference": 0.397, "mean_absolute_difference_as_percent_of_the_mean_size": 3.0, "mean_absolute_difference_in_changes_between_members_as_percent_of_their_mean_size": 27.7}}}, {"quantity": "the wurtzite phase's e33, in C/m²", "methods_and_checks": ["DFT, for one domain at 0 K, from structures that the learned potential PET-MAD proposed. Each functional has its own relaxations. This quantity wasn't checked against measurements in GaN."], "members": [{"member": "-2%", "r²SCAN+rVV10": 0.84, "r²SCAN": 0.81, "PBEsol": 0.87, "LDA": 0.89}, {"member": "0%", "r²SCAN+rVV10": 1.14, "r²SCAN": 1.09, "PBEsol": 1.15, "LDA": 1.19}, {"member": "2%", "r²SCAN+rVV10": 1.46, "r²SCAN": 1.4, "PBEsol": 1.47, "LDA": 1.53}], "agreement": {"margin": 0.015, "all methods": {"on_each_member's_sign": {"agree": 3, "disagree": 0}, "on_each_pair's_order": {"agree": 3, "disagree": 0}}, "r²SCAN against r²SCAN+rVV10": {"on_each_member's_sign": {"agree": 3, "disagree": 0}, "on_each_pair's_order": {"agree": 3, "disagree": 0}, "mean_difference": -0.0467, "mean_absolute_difference_as_percent_of_the_mean_size": 4.1, "mean_absolute_difference_in_changes_between_members_as_percent_of_their_mean_size": 4.8}, "PBEsol against r²SCAN+rVV10": {"on_each_member's_sign": {"agree": 3, "disagree": 0}, "on_each_pair's_order": {"agree": 3, "disagree": 0}, "mean_difference": 0.0167, "mean_absolute_difference_as_percent_of_the_mean_size": 1.5, "mean_absolute_difference_in_changes_between_members_as_percent_of_their_mean_size": 3.2}, "LDA against r²SCAN+rVV10": {"on_each_member's_sign": {"agree": 3, "disagree": 0}, "on_each_pair's_order": {"agree": 3, "disagree": 0}, "mean_difference": 0.0567, "mean_absolute_difference_as_percent_of_the_mean_size": 4.9, "mean_absolute_difference_in_changes_between_members_as_percent_of_their_mean_size": 3.2}}}, {"quantity": "the wurtzite phase's d33 with its plane clamped, in pm/V", "methods_and_checks": ["DFT, for one domain at 0 K, from structures that the learned potential PET-MAD proposed. Each functional has its own relaxations. This quantity wasn't checked against measurements in GaN."], "members": [{"member": "-2%", "r²SCAN+rVV10": 2.46, "r²SCAN": 2.4, "PBEsol": 2.69, "LDA": 2.55}, {"member": "0%", "r²SCAN+rVV10": 3.72, "r²SCAN": 3.6, "PBEsol": 3.99, "LDA": 3.87}, {"member": "2%", "r²SCAN+rVV10": 5.32, "r²SCAN": 5.14, "PBEsol": 5.71, "LDA": 5.57}], "agreement": {"margin": 0.05, "all methods": {"on_each_member's_sign": {"agree": 3, "disagree": 0}, "on_each_pair's_order": {"agree": 3, "disagree": 0}}, "r²SCAN against r²SCAN+rVV10": {"on_each_member's_sign": {"agree": 3, "disagree": 0}, "on_each_pair's_order": {"agree": 3, "disagree": 0}, "mean_difference": -0.12, "mean_absolute_difference_as_percent_of_the_mean_size": 3.1, "mean_absolute_difference_in_changes_between_members_as_percent_of_their_mean_size": 4.2}, "PBEsol against r²SCAN+rVV10": {"on_each_member's_sign": {"agree": 3, "disagree": 0}, "on_each_pair's_order": {"agree": 3, "disagree": 0}, "mean_difference": 0.297, "mean_absolute_difference_as_percent_of_the_mean_size": 7.7, "mean_absolute_difference_in_changes_between_members_as_percent_of_their_mean_size": 5.6}, "LDA against r²SCAN+rVV10": {"on_each_member's_sign": {"agree": 3, "disagree": 0}, "on_each_pair's_order": {"agree": 3, "disagree": 0}, "mean_difference": 0.163, "mean_absolute_difference_as_percent_of_the_mean_size": 4.3, "mean_absolute_difference_in_changes_between_members_as_percent_of_their_mean_size": 5.6}}}, {"quantity": "the wurtzite phase's thickness coupling kt², in %", "methods_and_checks": ["DFT, for one domain at 0 K, from structures that the learned potential PET-MAD proposed. Each functional has its own relaxations. This quantity wasn't checked against measurements in GaN."], "members": [{"member": "-2%", "r²SCAN+rVV10": 1.8, "r²SCAN": 1.7, "PBEsol": 1.9, "LDA": 1.9}, {"member": "0%", "r²SCAN+rVV10": 3.6, "r²SCAN": 3.3, "PBEsol": 3.6, "LDA": 3.8}, {"member": "2%", "r²SCAN+rVV10": 6.2, "r²SCAN": 5.7, "PBEsol": 6.2, "LDA": 6.5}], "agreement": {"margin": 0.15, "all methods": {"on_each_member's_sign": {"agree": 3, "disagree": 0}, "on_each_pair's_order": {"agree": 3, "disagree": 0}}, "r²SCAN against r²SCAN+rVV10": {"on_each_member's_sign": {"agree": 3, "disagree": 0}, "on_each_pair's_order": {"agree": 3, "disagree": 0}, "mean_difference": -0.3, "mean_absolute_difference_as_percent_of_the_mean_size": 7.8, "mean_absolute_difference_in_changes_between_members_as_percent_of_their_mean_size": 9.1}, "PBEsol against r²SCAN+rVV10": {"on_each_member's_sign": {"agree": 3, "disagree": 0}, "on_each_pair's_order": {"agree": 3, "disagree": 0}, "mean_difference": 0.0333, "mean_absolute_difference_as_percent_of_the_mean_size": 0.9, "mean_absolute_difference_in_changes_between_members_as_percent_of_their_mean_size": 2.3}, "LDA against r²SCAN+rVV10": {"on_each_member's_sign": {"agree": 3, "disagree": 0}, "on_each_pair's_order": {"agree": 3, "disagree": 0}, "mean_difference": 0.2, "mean_absolute_difference_as_percent_of_the_mean_size": 5.2, "mean_absolute_difference_in_changes_between_members_as_percent_of_their_mean_size": 4.5}}}, {"quantity": "the wurtzite phase's C33, in GPa", "methods_and_checks": ["DFT, for one domain at 0 K, from structures that the learned potential PET-MAD proposed. Each functional has its own relaxations. Against measurements, the stiffness of stress-free cells in r²SCAN+rVV10 had errors of −2 to +5% (5 values) in GaN."], "members": [{"member": "-2%", "r²SCAN+rVV10": 343.0, "r²SCAN": 338.0, "PBEsol": 322.0, "LDA": 347.0}, {"member": "0%", "r²SCAN+rVV10": 307.0, "r²SCAN": 303.0, "PBEsol": 288.0, "LDA": 309.0}, {"member": "2%", "r²SCAN+rVV10": 274.0, "r²SCAN": 272.0, "PBEsol": 257.0, "LDA": 274.0}], "agreement": {"margin": 1.5, "all methods": {"on_each_member's_sign": {"agree": 3, "disagree": 0}, "on_each_pair's_order": {"agree": 3, "disagree": 0}}, "r²SCAN against r²SCAN+rVV10": {"on_each_member's_sign": {"agree": 3, "disagree": 0}, "on_each_pair's_order": {"agree": 3, "disagree": 0}, "mean_difference": -3.67, "mean_absolute_difference_as_percent_of_the_mean_size": 1.2, "mean_absolute_difference_in_changes_between_members_as_percent_of_their_mean_size": 4.3}, "PBEsol against r²SCAN+rVV10": {"on_each_member's_sign": {"agree": 3, "disagree": 0}, "on_each_pair's_order": {"agree": 3, "disagree": 0}, "mean_difference": -19.0, "mean_absolute_difference_as_percent_of_the_mean_size": 6.2, "mean_absolute_difference_in_changes_between_members_as_percent_of_their_mean_size": 5.8}, "LDA against r²SCAN+rVV10": {"on_each_member's_sign": {"agree": 3, "disagree": 0}, "on_each_pair's_order": {"agree": 3, "disagree": 0}, "mean_difference": 2.0, "mean_absolute_difference_as_percent_of_the_mean_size": 0.6, "mean_absolute_difference_in_changes_between_members_as_percent_of_their_mean_size": 5.8}}}]}